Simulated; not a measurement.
{"formula": "Bi2Sn3Te6", "space_group": "R-3m", "property": "infrared spectrum", "method": {"name": "r²SCAN+rVV10, from the harmonic vibrations at Γ and the Born charges, with the response to a field in r²SCAN", "program": "dft", "known_error": "In our tests of r²SCAN on 200 measured infrared and Raman lines of 41 crystals, half of the frequencies were within 1.6% and nine in ten within 7%, soft ones worst, but no intensity was compared with a measurement."}, "notes": ["By symmetry, the optical modes are 5A1g + 5Eg, seen in Raman spectra alone; and 5A2u + 5Eu, seen in infrared spectra alone.", "Only a few kinds of bond are examined in naming a mode's motion, so it may also stretch others.", "The lines are at their harmonic, transverse frequencies. Stability away from Γ wasn't calculated. Intensities are areas, averaged over directions and for a mole of the formula as it's written. A relative one has the largest as 100, and is null where symmetry forbids the line. Brackets give the direction of the field that is absorbed. Only the main shares of the kinetic energy are given.", "The remaining notes are on the crystal's structure and ground state.", "Without spin–orbit coupling, the gap in r²SCAN+rVV10 of a compound of Pb, Bi or Po can be far wider than the real one, as it is in PbTe and Bi₂Te₃.", "With spin–orbit coupling a gap in r²SCAN+rVV10 is usually too narrow, so it needn't be nearer the real one than the gap without."], "caution": "Some of these results are doubtful; see the notes after them.", "values": {"infrared_active_lines": 10, "strongest_line_cm-1": 38, "its_intensity_km_per_mol": 7623, "total_intensity_km_per_mol": 9446, "highest_polar_longitudinal_frequency_cm-1": 141, "lines": [{"frequency_cm-1": 21, "symmetry": "Eg", "relative_intensity": null, "raman_active": true, "kinetic_energy": "Bi 57%, Te 31%"}, {"frequency_cm-1": 33, "symmetry": "A1g", "relative_intensity": null, "raman_active": true, "kinetic_energy": "Te 47%, Bi 42%"}, {"frequency_cm-1": 34, "symmetry": "Eu (⊥ c)", "relative_intensity": 0, "raman_active": false, "kinetic_energy": "Sn 41%, Bi 30%, Te 28%"}, {"frequency_cm-1": 38, "symmetry": "Eu (⊥ c)", "relative_intensity": 100, "raman_active": false, "kinetic_energy": "Te 52%, Sn 30%, Bi 18%", "motion": "stretches Bi–Te"}, {"frequency_cm-1": 49, "symmetry": "A2u (∥ c)", "relative_intensity": 0, "raman_active": false, "kinetic_energy": "Te 53%, Bi 26%, Sn 22%"}, {"frequency_cm-1": 53, "symmetry": "Eg", "relative_intensity": null, "raman_active": true, "kinetic_energy": "Sn 58%, Te 26%, Bi 16%"}, {"frequency_cm-1": 69, "symmetry": "Eu (⊥ c)", "relative_intensity": 0, "raman_active": false, "kinetic_energy": "Sn 82%, Te 15%"}, {"frequency_cm-1": 77, "symmetry": "A1g", "relative_intensity": null, "raman_active": true, "kinetic_energy": "Te 56%, Sn 32%"}, {"frequency_cm-1": 80, "symmetry": "Eg", "relative_intensity": null, "raman_active": true, "kinetic_energy": "Te 68%, Sn 21%", "motion": "stretches Bi–Te"}, {"frequency_cm-1": 90, "symmetry": "A2u (∥ c)", "relative_intensity": 14, "raman_active": false, "kinetic_energy": "Te 64%, Sn 29%", "motion": "stretches Bi–Te"}, {"frequency_cm-1": 93, "symmetry": "Eu (⊥ c)", "relative_intensity": 0, "raman_active": false, "kinetic_energy": "Te 73%", "motion": "stretches Bi–Te"}, {"frequency_cm-1": 100, "symmetry": "Eg", "relative_intensity": null, "raman_active": true, "kinetic_energy": "Te 97%"}, {"frequency_cm-1": 104, "symmetry": "A2u (∥ c)", "relative_intensity": 7, "raman_active": false, "kinetic_energy": "Te 51%, Sn 49%"}, {"frequency_cm-1": 104, "symmetry": "Eu (⊥ c)", "relative_intensity": 0, "raman_active": false, "kinetic_energy": "Te 82%", "motion": "stretches Bi–Te"}, {"frequency_cm-1": 108, "symmetry": "Eg", "relative_intensity": null, "raman_active": true, "kinetic_energy": "Te 78%, Bi 15%", "motion": "stretches Bi–Te"}, {"frequency_cm-1": 112, "symmetry": "A1g", "relative_intensity": null, "raman_active": true, "kinetic_energy": "Te 100%"}, {"frequency_cm-1": 134, "symmetry": "A2u (∥ c)", "relative_intensity": 0, "raman_active": false, "kinetic_energy": "Sn 68%, Te 31%"}, {"frequency_cm-1": 137, "symmetry": "A1g", "relative_intensity": null, "raman_active": true, "kinetic_energy": "Sn 58%, Te 42%"}, {"frequency_cm-1": 140, "symmetry": "A1g", "relative_intensity": null, "raman_active": true, "kinetic_energy": "Te 54%, Bi 46%", "motion": "stretches Bi–Te"}, {"frequency_cm-1": 140, "symmetry": "A2u (∥ c)", "relative_intensity": 0, "raman_active": false, "kinetic_energy": "Te 52%, Bi 39%", "motion": "stretches Bi–Te"}]}, "structure": {"cell": {"a": 4.439, "c": 64.201}, "sites": [["Bi", "6c", 0, 0, 0.4512], ["Sn", "3a", 0, 0, 0], ["Sn", "6c", 0, 0, 0.2756], ["Te", "6c", 0, 0, 0.0861], ["Te", "6c", 0, 0, 0.1893], ["Te", "6c", 0, 0, 0.3621]], "relaxed_in": "r²SCAN+rVV10", "starting_structure": "a calculated one, made by putting other elements into a structure from the Materials Project or the Crystallography Open Database and relaxing it with the learned potential PET-OMat"}, "ground_state": {"method": "r²SCAN+rVV10", "program": "dft", "energy_above_hull_meV_per_atom": 3, "magnetic_order": "none"}, "notes_on_the_results": {"notes": ["The Born charges, as means over directions and each element's atoms, are 7.33 for Bi, 6.37 for Sn and −5.63 for Te. A line's dipole needn't follow from the mean Born charges, since their principal values run from 4.45 to 8.78 for Bi, from 4.78 to 7.27 for Sn and from −7.03 to −1.50 for Te.", "Spin–orbit coupling closes the gap in r²SCAN+rVV10, so these values, which leave it out, may be far off.", "The remaining notes are on the crystal's structure and ground state.", "Spin–orbit coupling takes the ground state's density of states at the Fermi level from 0.00 to 0.04 per eV per atom."]}, "run_times": {"this_property": ["r²SCAN+rVV10 finite-difference Γ-point phonons with their ground state, 2 runs (11 atoms): 93 s (169 k-points) and 3.2 min (484 k-points) on 16 vCPUs (AMD EPYC).", "r²SCAN DFPT permittivity and Born charges with their ground state (11 atoms, 169 k-points, 1,323-point k-mesh for the density and further k-points of its own for the field's response): 2.8 min on 16 vCPUs (AMD EPYC).", "Together these used 2.0 vCPU-hours."]}}